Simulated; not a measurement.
{"formula": "CuGaCrSe4", "space_group": "P4_122", "property": "relaxed structure and formation energy", "method": {"name": "r²SCAN", "program": "dft", "known_error": "On magnetic metals in our tests, it missed measured formation enthalpies by 0.08 eV per atom and volumes by 2% on average. Its competing phases and elements may have used any of our builds. Put on one zero, their energies agreed within 0.13 meV per atom in nine of ten, but about one magnetic run in fifty ended in another state."}, "notes": ["A learned potential took the relaxation's first steps, and DFT finished it. No distortion of lower symmetry was looked for, except any that an order of spins or orbitals brings, so the crystal may be unstable against one.", "The hull is built from a list of measured and predicted phases of these elements, in the same method. Most of those were relaxed by a learned potential and then loosely by DFT, which in a few left the potential's cell as it was.", "In our tests the cohesive energies of 22 transition metals missed by 0.4 eV per atom on average, and a compound carries its elements' errors in proportion.", "The states at the Fermi level are averaged over about 0.1 eV.", "A label such as Se1 counts that element's sites, in the structure's order.", "Our list of phases has no other structure of this formula, so none was compared.", "Without a U, r²SCAN can turn an insulating sulfide or selenide with moments into a metal, as r²SCAN did GaV₄S₈ in our tests, though most such metals had no gap in HSE06 either.", "r²SCAN can give a metal moments that are too large, or that the real one lacks, and can choose the wrong order."], "caution": "Some of these results are doubtful; see the notes after them.", "structure": {"cell": {"a": 7.414, "c": 10.466}, "sites": [["Cu", "4c", 0.2493, 0.2493, 0.375], ["Ga", "4a", 0, 0.2489, 0], ["Cr", "4b", 0.5, 0.2542, 0], ["Se", "8d", 0.0164, 0.2563, 0.7537], ["Se", "8d", 0.2551, 0.4897, 0.9912]], "relaxed_in": "r²SCAN", "before_relaxation": {"source": "a calculated one from the Open Quantum Materials Database", "space_group": "P4_122", "cell": {"a": 7.481, "c": 10.463}, "sites": [["Cu", "4c", 0.2473, 0.2473, 0.375], ["Ga", "4a", 0, 0.2492, 0], ["Cr", "4b", 0.5, 0.2601, 0], ["Se", "8d", 0.022, 0.2602, 0.7514], ["Se", "8d", 0.2579, 0.4915, 0.9903]]}}, "values": {"formation_energy_eV_per_atom": -0.561, "energy_above_hull_meV_per_atom": 84, "cohesive_energy_eV_per_atom": 3.47, "band_gap_eV": 0.0, "states_at_fermi_level_per_eV_per_atom": 0.54, "unenhanced_sommerfeld_coefficient_mJ_per_K2_per_mol_of_atoms": 1.27, "density_g_per_cm3": 5.79, "volume_Å3_per_atom": 20.55, "magnetic_order": "ferromagnetic", "kind_of_order_is_decided_in_this_method": false, "net_moment_μB_per_formula_unit": 2.47, "dimensions_of_bonding": 3, "is_polar": false, "nearest_neighbours_Å": {"Cu–Se": 2.39, "Cr–Se": 2.52, "Ga–Se": 2.57}, "neighbours": {"Cu": "4 Se at 2.39 Å [CuSe₄ tetrahedron]", "Ga": "6 Se (2 at 2.57, 2 at 2.58 and 2 at 2.60 Å) [GaSe₆ octahedron, angles 85 to 96°]", "Cr": "6 Se (4 at 2.52 and 2 at 2.53 Å) [CrSe₆ octahedron, angles 87 to 93°]", "Se1": "1 Cu at 2.39 Å, 1 Cr at 2.52 Å and 2 Ga at 2.57 and 2.58 Å", "Se2": "1 Cu at 2.39 Å, 2 Cr at 2.52 and 2.53 Å and 1 Ga at 2.60 Å"}, "shortest_distances_of_other_pairs_Å": {"Cr–Cr": 3.67, "Ga–Ga": 3.7, "Ga–Cr": 3.71}, "lowest_mixture_of_other_formulas": [{"formula": "CuGaSe2", "space_group": "I-42d", "share_of_atoms": 0.381, "formation_energy_eV_per_atom": -0.575, "structure_is_from": "the Materials Project"}, {"formula": "CuCr2Se4", "space_group": "Fd-3m", "share_of_atoms": 0.333, "formation_energy_eV_per_atom": -0.709, "structure_is_from": "the Materials Project"}, {"formula": "GaCrSe3", "space_group": "Pnma", "share_of_atoms": 0.238, "formation_energy_eV_per_atom": -0.795, "structure_is_from": "the Materials Project"}, {"formula": "Se", "share_of_atoms": 0.048}], "energy_above_that_mixture_meV_per_atom": 84}, "notes_on_the_results": {"notes": ["Through its 4 Se, Cu shares corners with 6 Ga and 6 Cr. Through its 6 Se, Ga shares edges with 2 Ga and 4 Cr, and corners with 6 Cu. Through its 6 Se, Cr shares edges with 4 Ga and 2 Cr, and corners with 6 Cu.", "The formation energy is relative to fcc Cu, α-Ga, antiferromagnetic bcc Cr and trigonal Se.", "The magnetic order is undecided, since the lowest states are too close to rank with confidence.", "Its Fermi level lies about 0.5 eV below a gap of about 0.9 eV, with 4 holes between them for every 28 atoms."]}, "run_times": {"relaxation_and_ground_state": ["The learned potential PET-OMat, first guess at the structure, which DFT may not use (28 atoms): 10 s on 4 vCPUs (AMD EPYC).", "r²SCAN single point (28 atoms, 3×3×3 k-mesh, spin-polarised): 96 s on 4 vCPUs (Intel Xeon).", "r²SCAN single point, 14 runs: from 38 s (28 atoms, 96 k-points, light settings) to 5.4 min (56 atoms, 96 k-points, spin-polarised) on 16 vCPUs, summing to 32 min.", "r²SCAN relaxation (28 atoms, 64 k-points, spin-polarised, 5 steps): 1.8 min on 16 vCPUs (Intel Xeon).", "r²SCAN single point with band energies (28 atoms, 192 k-points, bands at 66 k-points, spin-polarised): 4.0 min on 16 vCPUs (Intel Xeon).", "Together these used 10 vCPU-hours."]}}